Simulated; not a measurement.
{"material": "amorphous SiO₂/largely crystalline HfO₂ with an oxide layer of Tm, at 3.6×10¹⁴ cations/cm²", "family": "thinner and thicker dipole layers between amorphous silica and largely crystalline hafnia", "design": {"dopant": "Tm", "codopant": null, "share": 50, "cations": 4}, "added_cations_1e14_per_cm2": {"Tm": 3.63}, "method": "Learned potentials made this structure. NEP89 quenched the two films, and PET-MAD relaxed them, and then, with every mass set to 25 u, melted the middle of the stack at 5000 K, held it at 3200 K for 4.5 ps, cooled it to 1400 K in 9 ps and then to 100 K, and relaxed it. r²SCAN in our DFT code at 500 eV (PAW, Γ point, dipole correction) then relaxed it for up to 12 steps, towards 0.12 eV/Å. Atoms tagged 0 stayed where the potentials put them, and those tagged 2 moved as one body. The undoped stacks' and crystalline oxides' values were calculated beforehand in our DFT code, with the same PAW files. A threshold shift is the vacuum step of a blank, which is the same stack with a layer of HfO₂, less this stack's. The learned potential is poor for open 4f shells, so it melted Lu in place of Tm, and only the DFT relaxation tells the two apart. There Tm is trivalent, with its 4f electrons held in the core, so their levels are left out of the gap. The blank's layer has as many cations as this one. What HSE06 adds to the blank is taken from a blank with eight. No cell was tested for whether bonds still join the silica to the hafnia.", "check_against_measurements": "At this dose the method failed its check. With La, Al and Y, mean shifts from the blank were 0.165 V off, where predicting no shift gives 0.166, though the three came out in the measured order. From the stack with no layer, which wasn't the check's zero, they were 0.05 V off. The measured values were interpolated or scaled from other doses, and the other elements and quantities are unchecked at this one. No measured shift was compared for Tm.", "limits": "There is no silicon channel, gate metal or fixed charge, and the layer was put at the interface by hand. The potentials have no explicit long-range electrostatics. PET-MAD's energies favour large dipoles more than r²SCAN's do, so it probably exaggerates differences between layers. The slab's free faces can set its gap. The melt's height is fixed by an assumed volume for each oxide, which the added thickness mostly repeats.", "note": "This is one small glass. Its step scatters from glass to glass by 0.6 to 1.2 V, depending on the layer, so only the mean of many is a prediction. A state's shares are as our DFT code divides it among the atoms, and another division would give other shares.", "caution": "Some of these results are doubtful; see the notes after them.", "zero_of_the_shifts": "The blank only adds HfO₂ to HfO₂, which should shift nothing, yet its vacuum step lies 0.21 ± 0.05 V from that of the stack with no layer, for an unknown cause. So the zero of these shifts is unsure by about that much, and those from the blank were mostly more negative than the measured ones. This layer's mean shift is negative from the blank and positive from the stack with no layer, so the calculation doesn't show which way it moves a threshold.", "threshold_shift_of_all_cells_V": {"mean": -0.012, "standard_error": 0.068, "cells": 128, "mean_from_the_stack_with_no_layer": 0.201}, "r2SCAN": {"vacuum_step_hafnia_less_silica_eV": -0.896, "slab_gap_eV": 3.565, "highest_filled_state_shares": {"O": 0.96, "Si": 0.0, "Hf": 0.04, "Tm": 0.0}, "lowest_empty_state_shares": {"O": 0.47, "Si": 0.0, "Hf": 0.53, "Tm": 0.0}, "threshold_shift_V": -0.103, "largest_force_left_eV_per_angstrom": 0.101, "dopants": {"Tm": {"effective_coordination_number": 5.24, "oxygen_bond_angstrom": 2.211, "share_of_its_oxygens_on_Si": 0.56, "share_of_its_oxygens_on_Hf": 0.56}}, "Si_O_Si_bridges": 42, "oxygens_on_one_Si": 12, "O_O_bonds": 0}, "structure_from_the_learned_potentials": {"cell_angstrom": [10.5, 10.5, 28.0], "elements": "O O Si O O O O Si Si O O Si O O O Si O O Si Si Si O O Si O O O Si O O Si Si O O O O O Si Si O O O Si Si O O Si O O Si O O O O O O O O O Si O Si Si O O O O Si Si O O Si O Hf O Hf O Hf Hf O O Hf Hf O O O O Hf O O O O O O O Hf O Hf O Hf O Hf O O Hf O O Hf O O O Hf O Hf O O O O O Hf O O O Hf O O O O Hf Hf O Hf Hf Hf O O O Hf O O O O O Hf O O O O Tm Tm O Tm Tm O", "tags": "0111010001010011100100100000110011000100101011101110101000011010111101111122111211212222112221121111121221112222222211111211121212211212222112221111111111", "positions_angstrom": [[2.293, 9.936, 7.323], [7.805, 0.682, 10.068], [6.765, 9.161, 13.846], [2.986, 4.986, 11.126], [10.026, 10.475, 7.528], [0.572, 9.797, 12.673], [7.614, 9.796, 6.219], [3.198, 8.731, 6.728], [0.568, 2.601, 8.796], [3.561, 1.043, 12.497], [9.346, 1.275, 5.431], [4.46, 1.767, 11.348], [1.461, 1.271, 8.804], [9.196, 4.045, 5.563], [5.522, 2.769, 12.047], [6.238, 6.253, 9.974], [7.878, 4.403, 16.258], [6.15, 9.936, 8.375], [1.002, 10.329, 8.222], [6.804, 3.754, 11.995], [3.392, 6.002, 7.605], [3.493, 7.612, 7.881], [6.994, 4.316, 13.528], [0.441, 7.893, 5.928], [5.853, 1.203, 6.413], [0.282, 7.858, 7.57], [1.754, 5.787, 7.671], [6.083, 5.442, 6.87], [9.212, 9.036, 10.929], [5.216, 0.465, 10.695], [0.398, 6.431, 8.38], [9.341, 2.633, 6.352], [6.661, 4.836, 10.8], [3.638, 2.595, 10.249], [2.081, 8.043, 5.656], [0.166, 2.857, 7.254], [4.703, 9.292, 6.247], [3.023, 4.059, 9.85], [6.062, 10.117, 6.758], [10.09, 9.16, 5.347], [4.962, 6.842, 10.723], [6.029, 2.026, 8.874], [8.087, 3.922, 14.713], [9.2, 10.286, 6.123], [0.867, 9.645, 9.763], [1.495, 3.762, 9.374], [0.041, 9.894, 11.14], [9.614, 5.577, 7.784], [9.958, 0.968, 11.391], [3.934, 10.222, 13.402], [9.635, 2.658, 9.549], [6.267, 6.156, 8.313], [0.93, 2.539, 13.947], [4.55, 5.86, 6.403], [1.3, 7.084, 12.491], [10.116, 6.56, 5.416], [7.469, 5.895, 6.097], [5.995, 3.833, 6.874], [8.076, 2.392, 7.332], [6.293, 0.568, 9.513], [3.367, 8.766, 12.976], [9.087, 5.544, 6.208], [8.801, 1.825, 10.602], [3.85, 4.76, 8.574], [0.352, 4.715, 11.902], [9.234, 6.728, 12.057], [7.509, 7.256, 10.158], [0.222, 6.284, 11.562], [6.465, 2.39, 7.356], [8.115, 2.77, 11.721], [0.42, 6.584, 9.965], [8.26, 7.851, 11.426], [3.37, 3.336, 16.183], [8.035, 3.402, 17.948], [4.762, 0.411, 20.644], [8.254, 1.673, 22.222], [1.055, 8.934, 16.596], [2.527, 8.171, 17.636], [0.809, 4.47, 13.775], [6.5, 2.824, 22.651], [9.451, 4.616, 14.28], [7.385, 0.766, 16.125], [10.0, 4.258, 21.12], [9.828, 4.021, 18.868], [4.761, 5.661, 20.638], [10.007, 0.382, 22.597], [1.25, 0.416, 20.639], [4.756, 6.92, 22.22], [0.94, 4.953, 16.218], [7.205, 8.43, 12.488], [10.009, 8.074, 22.65], [8.257, 8.389, 20.836], [4.759, 8.388, 20.831], [6.693, 9.505, 19.066], [4.052, 1.516, 18.142], [4.755, 1.673, 22.223], [4.852, 5.348, 16.769], [4.975, 10.191, 18.377], [7.94, 10.202, 14.335], [2.913, 5.368, 15.999], [3.041, 10.48, 14.769], [1.251, 1.674, 22.221], [6.415, 4.024, 18.938], [1.251, 3.14, 20.83], [1.253, 6.924, 22.216], [2.897, 9.856, 18.924], [5.725, 10.329, 16.571], [5.611, 7.203, 16.527], [6.51, 0.383, 22.594], [4.754, 3.135, 20.828], [3.003, 5.631, 22.582], [10.007, 9.51, 21.123], [8.25, 5.666, 20.639], [3.002, 4.254, 21.117], [8.251, 3.139, 20.832], [1.245, 5.664, 20.636], [3.151, 7.461, 15.784], [2.711, 5.318, 14.034], [10.011, 9.544, 19.008], [10.252, 10.451, 17.241], [4.543, 8.287, 17.815], [3.004, 8.071, 22.648], [2.36, 6.268, 18.031], [4.77, 3.439, 17.776], [7.124, 7.032, 17.647], [6.504, 5.631, 22.596], [6.295, 7.983, 14.85], [6.504, 8.073, 22.653], [2.294, 1.666, 19.101], [6.51, 9.506, 21.125], [8.262, 0.416, 20.641], [0.509, 5.466, 18.158], [8.353, 8.291, 18.514], [6.502, 4.258, 21.122], [8.824, 1.569, 17.398], [10.002, 2.825, 22.65], [3.004, 0.382, 22.59], [8.256, 6.921, 22.224], [3.003, 2.822, 22.648], [1.197, 1.472, 17.548], [9.87, 6.96, 18.202], [1.256, 8.39, 20.826], [10.0, 5.632, 22.592], [3.007, 9.506, 21.123], [2.946, 3.608, 18.977], [5.528, 10.196, 13.598], [8.188, 2.266, 14.726], [0.264, 0.347, 15.26], [1.59, 8.847, 14.324], [2.089, 1.71, 15.525], [6.363, 2.362, 17.02], [9.723, 1.07, 13.642], [3.471, 6.644, 12.201], [8.46, 9.559, 16.887]]}, "structure_after_r2SCAN": {"cell_angstrom": [10.5, 10.5, 28.0], "elements": "O O Si O O O O Si Si O O Si O O O Si O O Si Si Si O O Si O O O Si O O Si Si O O O O O Si Si O O O Si Si O O Si O O Si O O O O O O O O O Si O Si Si O O O O Si Si O O Si O Hf O Hf O Hf Hf O O Hf Hf O O O O Hf O O O O O O O Hf O Hf O Hf O Hf O O Hf O O Hf O O O Hf O Hf O O O O O Hf O O O Hf O O O O Hf Hf O Hf Hf Hf O O O Hf O O O O O Hf O O O O Tm Tm O Tm Tm O", "tags": "0111010001010011100100100000110011000100101011101110101000011010111101111122111211212222112221121111121221112222222211111211121212211212222112221111111111", "positions_angstrom": [[2.293, 9.936, 7.323], [7.78, 0.632, 10.054], [6.978, 9.062, 13.568], [2.864, 5.226, 10.976], [10.026, 10.475, 7.528], [0.605, 9.563, 12.451], [7.614, 9.796, 6.219], [3.198, 8.731, 6.728], [0.568, 2.601, 8.796], [3.683, 1.04, 12.638], [9.346, 1.275, 5.431], [4.516, 1.81, 11.441], [1.461, 1.271, 8.804], [9.196, 4.045, 5.563], [5.666, 2.724, 12.121], [6.45, 6.041, 9.964], [8.286, 4.186, 16.186], [6.15, 9.936, 8.375], [1.002, 10.329, 8.222], [7.013, 3.62, 12.008], [3.392, 6.002, 7.605], [3.493, 7.612, 7.881], [7.294, 4.222, 13.508], [0.441, 7.893, 5.928], [5.853, 1.203, 6.413], [0.282, 7.858, 7.57], [1.754, 5.787, 7.671], [6.083, 5.442, 6.87], [9.297, 8.943, 10.539], [5.16, 0.505, 10.679], [0.398, 6.431, 8.38], [9.341, 2.633, 6.352], [6.906, 4.59, 10.708], [3.646, 2.737, 10.461], [2.081, 8.043, 5.656], [0.166, 2.857, 7.254], [4.703, 9.292, 6.247], [3.002, 4.124, 9.855], [6.062, 10.117, 6.758], [10.09, 9.16, 5.347], [5.269, 6.587, 10.878], [6.029, 2.026, 8.874], [8.468, 3.798, 14.622], [9.2, 10.286, 6.123], [1.057, 9.538, 9.665], [1.509, 3.745, 9.363], [0.108, 9.745, 10.94], [9.614, 5.577, 7.784], [10.074, 0.821, 11.168], [4.098, 10.06, 13.296], [9.622, 2.648, 9.521], [6.267, 6.156, 8.313], [1.145, 2.436, 13.649], [4.55, 5.86, 6.403], [1.392, 6.755, 12.7], [10.116, 6.56, 5.416], [7.469, 5.895, 6.097], [5.995, 3.833, 6.874], [8.076, 2.392, 7.332], [6.263, 0.567, 9.514], [3.444, 8.716, 12.68], [9.087, 5.544, 6.208], [8.854, 1.713, 10.535], [3.85, 4.76, 8.574], [0.309, 4.612, 11.759], [9.411, 6.855, 12.082], [7.784, 6.952, 10.037], [0.311, 6.201, 11.556], [6.465, 2.39, 7.356], [8.27, 2.566, 11.772], [0.477, 6.608, 9.972], [8.421, 7.79, 11.216], [3.859, 2.998, 15.894], [8.524, 3.091, 17.788], [5.24, 0.017, 20.307], [8.732, 1.279, 21.886], [1.388, 8.602, 16.285], [3.008, 7.887, 17.152], [1.09, 4.393, 13.55], [6.978, 2.43, 22.314], [9.785, 4.594, 14.219], [7.84, 0.524, 15.896], [10.478, 3.865, 20.783], [10.369, 3.675, 18.59], [5.239, 5.267, 20.301], [10.485, -0.011, 22.26], [1.728, 0.022, 20.302], [5.234, 6.527, 21.883], [1.425, 4.584, 15.993], [7.299, 8.497, 12.104], [10.488, 7.68, 22.313], [8.735, 7.995, 20.499], [5.237, 7.994, 20.494], [7.148, 9.113, 18.731], [4.563, 1.204, 17.913], [5.233, 1.279, 21.886], [5.318, 5.029, 16.461], [5.436, 9.842, 18.058], [8.176, 10.084, 14.033], [3.376, 5.011, 15.711], [3.293, 10.157, 14.716], [1.73, 1.28, 21.884], [6.862, 3.725, 18.675], [1.729, 2.746, 20.493], [1.731, 6.53, 21.879], [3.364, 9.496, 18.551], [6.188, 10.084, 16.278], [6.125, 6.852, 16.158], [6.988, -0.011, 22.257], [5.232, 2.741, 20.491], [3.481, 5.237, 22.245], [10.485, 9.117, 20.786], [8.728, 5.273, 20.302], [3.48, 3.86, 20.78], [8.729, 2.746, 20.495], [1.723, 5.27, 20.299], [3.531, 7.106, 15.324], [3.132, 4.888, 13.757], [10.487, 9.203, 18.68], [10.702, 10.188, 16.961], [5.03, 7.972, 17.355], [3.482, 7.677, 22.311], [2.865, 6.033, 17.688], [5.249, 3.126, 17.495], [7.657, 6.744, 17.222], [6.983, 5.237, 22.259], [6.633, 7.78, 14.484], [6.982, 7.679, 22.316], [2.775, 1.32, 18.773], [6.988, 9.112, 20.788], [8.74, 0.022, 20.304], [1.05, 5.16, 17.96], [8.838, 7.977, 18.168], [6.981, 3.864, 20.785], [9.309, 1.284, 17.178], [10.48, 2.431, 22.313], [3.482, -0.012, 22.253], [8.734, 6.527, 21.887], [3.481, 2.429, 22.311], [1.699, 1.164, 17.212], [10.348, 6.596, 17.972], [1.734, 7.997, 20.489], [10.478, 5.238, 22.255], [3.485, 9.113, 20.786], [3.385, 3.296, 18.646], [5.688, 10.039, 13.414], [8.595, 2.15, 14.574], [0.592, 0.124, 14.952], [1.673, 8.657, 14.092], [2.432, 1.562, 15.136], [6.846, 2.071, 16.807], [10.002, 0.973, 13.399], [3.714, 6.529, 12.281], [8.928, 9.283, 16.568]]}, "notes_on_the_results": {"known_limit": "Where our DFT code holds a lanthanide's 4f shell in the core, it uses pslibrary's PAW files with an added f projector. That projector was set by agreement with VASP, so a repeat in VASP isn't wholly independent. "}, "run_times": ["melt and quench of 2 cells with the learned potential PET-MAD, 64 runs (154 atoms): 1,906 to 5,126 s each on 4 vCPUs (AMD EPYC, Intel Xeon).", "r²SCAN relaxation in our DFT code, 128 runs (154 atoms): 114 to 823 s each on 16 vCPUs (AMD EPYC, Intel Xeon).", "HSE06 single point in our DFT code, 4 runs (154 atoms): 477 to 564 s each on 16 vCPUs (AMD EPYC)."]}